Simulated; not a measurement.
{"formula": "PdPtCuSb", "space_group": "F-43m", "property": "Mössbauer parameters", "of": {"nucleus": "121Sb"}, "method": {"name": "r²SCAN", "program": "dft", "known_error": "In our tests its isomer shifts missed 16 measured ones by 0.5 mm/s on average, and its quadrupole couplings missed 83 measured ones of various elements, three of them Sb's, by 10% in the median."}, "notes": ["The parameters are for atoms at rest. Velocities are for the γ ray of 37.13 keV.", "The isomer shift is against InSb, from the density at the nucleus by a straight line that is fitted to the measured shifts of 16 sites. In our tests that line put InSb itself at +0.47 mm/s, and not at zero. How well it ranks similar crystals hasn't been tested.", "The values leave out spin–orbit coupling."], "structure": {"cell": {"a": 6.334}, "sites": [["Pd", "4a", 0, 0, 0], ["Pt", "4b", 0.5, 0.5, 0.5], ["Cu", "4c", 0.25, 0.25, 0.25], ["Sb", "4d", 0.75, 0.75, 0.75]], "relaxed_in": "r²SCAN", "starting_structure": "a calculated one from the Alexandria database"}, "values": {"sites": {"Sb": {"isomer_shift_mm_per_s": 0.87, "quadrupole_coupling_mm_per_s": 0}}}, "ground_state": {"method": "r²SCAN", "program": "dft", "energy_above_hull_meV_per_atom": 117, "magnetic_order": "none"}, "notes_on_the_results": {"notes": ["By Löwdin's projections, Sb's valence shell holds 1.63 s and 3.42 p electrons. These counts move charge from anions to cations, so they compare only between sites with like neighbours, and to about 0.03 electron. In a few test crystals an s electron was worth about −19 mm/s of shift, and a p electron +1."]}, "run_times": {"this_property": ["r²SCAN single point with electric field gradients, 2 runs (4 atoms): 31 s (18×18×18 k-mesh) and 44 s (25×25×25 k-mesh) on 4 vCPUs.", "r²SCAN single point (4 atoms, 15×15×15 k-mesh): 27 s on 4 vCPUs (Intel Xeon).", "Together these used 6.8 vCPU-minutes."]}}